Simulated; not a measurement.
{"what": "The least recoil energy that knocks Mo off a surface, as in sputtering and in the ion step of plasma atomic layer etching", "surface": "bare Mo(110), then modified (added H: 18 in the cell, or 21.5 per nm²)", "kick": "It's given to the Mo atom, along the outward normal.", "series": "Other records change the material, its ending, the modifier, its coverage, the kicked atoms or the angle.", "method": "Born–Oppenheimer molecular dynamics in plane-wave PAW DFT, with r²SCAN in VASP, a cutoff of 400 eV and no dipole correction. It has a shifted 2×2 mesh, Gaussian smearing of 0.2 eV, whose free energy it follows, and the PAW files H and Mo.", "search": "The kicked atoms are given one common velocity, and the rest start still, at 0 K. Velocity Verlet moves them on VASP's forces, with no thermostat and a time step that keeps each move under about 0.1 Å. As bonds stretch, the electrons are solved again from spin-polarised starts, and a lower state is taken. A trial near the threshold then goes back to about where that state became the lower. The energy that it still gains is added to the outward motion of the kicked atoms and their ligands. A trial ends once the leading atom has turned back, or has come clear, with whatever it carries, by 2.5 Å more than the covalent radii's sum and at least 4 Å, or by 0.8 Å less once it's over the whole slab and pulled by under 0.2 eV/Å. One that does neither in 1.6 ps or 700 steps, or that nears the slab's next image, counts as not leaving. One that is clear counts as leaving if it has energy to spare. That is its kinetic energy along the normal, less the binding that remains and the numerical drift of the total energy, of which a hot molecule, or one with atoms that weren't kicked, is charged only its rise's share. The binding comes from the slab and the fragment calculated apart, each neutral and as it stands. Kicks are tried until one that takes it off and one that doesn't lie within 6%. That assumes that a stronger kick never does less, which can fail where the atom runs into others or can take them with it. Where that seemed likely, a weaker kick was tried too.", "limits": "This is one site and one direction, and counts only the first flight. What leaves is taken to be neutral, and the electrons stay in their lowest state that was found. Their total spin is free to change, which a real flight may be too quick for, and would then cost more. There are no vibrations, which would spread the threshold, and no spin–orbit coupling, which would lower it for a heavy open-shell atom. It isn't the ion energy at which sputtering begins, since an ion passes on only part of its energy, and that has to be turned outwards.", "check_against_measurements": "Three thresholds in r²SCAN were checked against electron-beam damage. A threshold's largest part is the energy to free an atom, which was checked by 24 elements' cohesive energies, without zero-point or spin–orbit terms. In r²SCAN those are a mean of 0.36 eV (6%) off, and the differences between elements 0.51 eV (25%), of which 94% have the right sign. The three thresholds meet the marks that were set beforehand, but those differences miss theirs, of 20%, so a comparison between elemental solids is rough. Mo's own cohesive energy is 5.70 eV, 16.5% under the measured one (Kittel, 2005). Its bonds to other elements weren't checked.", "slab": "Mo₆₀H₁₈, over 84 Å². The slab was cut from the bulk crystal, with 5 atomic layers. The lowest 2 are held at the bulk's places. The modified layer is the lowest, in r²SCAN+rVV10 in our DFT code, of those that learned potentials proposed after 24,736 trial structures. A plasma leaves a layer that is less ordered, and often thicker. Its lattice is r²SCAN+rVV10's, from our DFT code. Its free atoms were relaxed in r²SCAN in VASP, to a largest force of 0.03 eV/Å.", "threshold_in_r²SCAN": {"eV": 9.87, "between_eV": [9.602, 10.13], "found": "as the middle of those two kicks, to within 2.7%", "the_Mo_leaves_just_above_it_as": "Mo", "ratio_to_the_frozen_removal_energy": 1.06}, "the_kicked_atoms": {"about": "In r²SCAN, before the kick. Bonds are judged by distance, up to 1.25 times the covalent radii's sum, but none is counted between a compound's cations, and only one for an H on a non-metal. Bader's charges scatter by about 0.1 e between like atoms.", "kicked_mass_Da": 96.0, "depth_of_the_Mo_under_the_highest_atom_Å": 1.17, "bonds_to_the_rest_Å": {"Mo–Mo": [2.73, 2.73, 2.73, 2.73, 2.83, 2.83, 3.16, 3.16, 3.22, 3.22], "Mo–H": [1.9, 1.9, 1.9, 1.9]}, "in_the_way": "Going straight, a kicked Mo would pass 1.49 Å from H 56. They're 1.90 Å apart at rest, and their covalent radii sum to 1.85. So it probably has to squeeze past, and the threshold may not be a measure of its bonds alone.", "Bader_charges_e": {"the_kicked_Mo": 0.52, "mean_of_the_atoms_that_hold_it": {"H": -0.3, "Mo": 0.27}}}, "frozen_removal_energy": {"about": "The energy to take the kicked atoms far away with every atom frozen, theirs and the slab's, as single points on the r²SCAN structure. The slab and the free atoms are each neutral, and each the lowest that a few starting spins led to. The other methods start from r²SCAN's electronic states, and only rVV10 has long-range dispersion. Nothing relaxes, so it's more than a desorption energy.", "eV": {"r²SCAN": 9.28, "r²SCAN+rVV10": 9.66, "PBEsol": 10.84, "RPBE": 8.88}, "the_methods": "agree that it costs energy", "spread_eV": 1.96, "spread_%_of_r²SCAN's": 21.1, "moments_in_r²SCAN_μB": {"free Mo": 6, "the slab that is left": 0.0}}, "trials_in_r²SCAN": [{"kick_eV": 9.602, "outcome": "the Mo turned back", "after_fs": 276, "steps_calculated": 160, "highest_rise_Å": 3.99, "gained_by_changes_of_spin_state_eV": 0.03, "drift_of_the_total_energy_%_of_the_kick": 0.4}, {"kick_eV": 10.13, "outcome": "Mo leaves", "after_fs": 223, "steps_calculated": 118, "highest_rise_Å": 4.67, "kinetic_energy_along_the_normal_eV": 0.29, "binding_that_remains_eV": 0.16, "spare_eV": 0.05, "gained_by_changes_of_spin_state_eV": 0.03, "drift_of_the_total_energy_%_of_the_kick": 0.8}, {"kick_eV": 10.94, "outcome": "Mo leaves", "after_fs": 174, "steps_calculated": 89, "highest_rise_Å": 4.75, "kinetic_energy_along_the_normal_eV": 1.18, "binding_that_remains_eV": 0.17, "spare_eV": 0.95, "gained_by_changes_of_spin_state_eV": 0.03, "drift_of_the_total_energy_%_of_the_kick": 0.6}, {"kick_eV": 13.29, "outcome": "Mo leaves", "after_fs": 126, "steps_calculated": 71, "highest_rise_Å": 4.6, "kinetic_energy_along_the_normal_eV": 3.26, "binding_that_remains_eV": 0.15, "spare_eV": 3.06, "gained_by_changes_of_spin_state_eV": 0.01, "drift_of_the_total_energy_%_of_the_kick": 0.3}], "the_slowest_flight_that_left": {"about": "In r²SCAN, after the kick of 10.13 eV. The rise, the kinetic energy and the pull are along the normal, for the centre of mass of the kicked atoms with any ligands that hung on them, less any that have broken away. Their moment is that within the PAW spheres, which hold only part of it.", "columns": ["fs", "rise_Å", "kinetic_energy_eV", "the_cell's_potential_energy_eV", "pull_back_eV_per_Å", "moment_μB"], "rows": [[13.22, 0.58, 8.59, 1.15, 2.88, 0.0], [23.97, 1.01, 7.85, 2.13, 1.86, 2.11], [37.17, 1.52, 6.79, 3.11, 2.05, 2.97], [52.57, 2.06, 5.55, 4.3, 2.76, 3.34], [67.97, 2.54, 4.2, 5.63, 3.03, 3.28], [85.57, 3.0, 2.59, 7.16, 3.69, 3.67], [112.48, 3.51, 1.31, 8.46, 2.0, 4.27], [149.63, 4.01, 0.63, 9.04, 0.77, 4.47], [202.14, 4.51, 0.33, 9.11, 0.26, 4.53]], "hardest_pull_eV_per_Å": 3.72, "at_a_rise_of_Å": 2.95, "as_Mo_comes_clear": {"angle_from_the_normal_deg": 1, "kinetic_energy_of_its_sideways_motion_eV": 0.0, "kinetic_energy_of_the_slab_eV": 0.56, "largest_move_of_an_atom_of_the_slab_Å": 1.5}}, "least_energy_of_a_particle_that_could_give_the_kick": {"about": "By the kinematics of one elastic head-on collision, from the r²SCAN threshold. They hold only for one direct hit from behind the atom, as by an electron that has crossed a thin foil, and aren't thresholds for a plasma's ions.", "an_ion_eV": {"He": 64.2, "Ne": 17.2, "Ar": 11.9, "Kr": 9.91, "Xe": 10.1}, "an_electron_keV": 327.0}, "tests_of_the_method": {"The frozen removal energy in r²SCAN on a shifted 4×4 mesh": {"eV": 9.3, "difference_eV": 0.02, "difference_%": 0.2}}, "structure": {"about": "In Å, with atoms counted from 0.", "cell": [[10.428, 0.0, 0.0], [-3.792, 8.044, 0.0], [0.0, 0.0, 24.2]], "symbols": ["Mo", "Mo", "Mo", "Mo", "Mo", "Mo", "Mo", "Mo", "Mo", "Mo", "Mo", "Mo", "Mo", "Mo", "Mo", "Mo", "Mo", "Mo", "Mo", "Mo", "Mo", "Mo", "Mo", "Mo", "Mo", "Mo", "Mo", "Mo", "Mo", "Mo", "Mo", "Mo", "Mo", "Mo", "Mo", "Mo", "H", "H", "H", "H", "H", "H", "Mo", "Mo", "Mo", "Mo", "Mo", "Mo", "Mo", "Mo", "Mo", "Mo", "Mo", "Mo", "H", "H", "H", "H", "H", "H", "Mo", "Mo", "Mo", "Mo", "Mo", "Mo", "Mo", "Mo", "Mo", "Mo", "Mo", "Mo", "H", "H", "H", "H", "H", "H"], "positions": [[-0.474, 4.692, 2.0], [0.0, 7.373, 2.0], [1.422, 0.67, 2.0], [1.896, 3.352, 2.0], [2.37, 6.033, 2.0], [4.266, 2.011, 2.0], [4.74, 4.692, 2.0], [5.214, 7.373, 2.0], [6.636, 0.67, 2.0], [7.11, 3.352, 2.0], [-2.844, 6.033, 2.0], [-0.948, 2.011, 2.0], [0.948, 5.362, 4.223], [5.214, 0.0, 4.223], [2.844, 1.341, 4.223], [3.318, 4.022, 4.223], [3.792, 6.703, 4.223], [5.688, 2.681, 4.223], [6.162, 5.362, 4.223], [0.0, 0.0, 4.223], [8.058, 1.341, 4.223], [-1.896, 4.022, 4.223], [-1.422, 6.703, 4.223], [0.474, 2.681, 4.223], [2.37, 6.033, 6.455], [6.636, 0.67, 6.433], [4.266, 2.011, 6.456], [4.74, 4.692, 6.459], [3.774, 6.745, 8.675], [8.06, 1.343, 8.695], [5.706, 2.64, 8.675], [6.159, 5.36, 8.695], [4.741, 4.693, 10.722], [-1.423, -0.67, 10.901], [6.637, 0.671, 11.042], [-3.319, 3.351, 10.909], [5.416, 3.261, 11.802], [8.069, 0.237, 12.215], [2.477, 4.73, 12.215], [6.052, -0.708, 12.213], [4.062, 6.123, 11.802], [5.2, 1.103, 12.213], [7.11, 3.352, 6.455], [11.376, -2.011, 6.433], [9.006, -0.67, 6.456], [9.48, 2.011, 6.459], [8.513, 4.063, 8.675], [12.8, -1.338, 8.695], [10.446, -0.041, 8.675], [10.899, 2.679, 8.695], [9.48, 2.011, 10.722], [3.317, -3.352, 10.901], [11.377, -2.01, 11.042], [1.421, 0.67, 10.909], [10.156, 0.58, 11.802], [12.809, -2.444, 12.215], [7.217, 2.049, 12.215], [10.792, -3.389, 12.213], [8.802, 3.442, 11.802], [9.94, -1.579, 12.213], [8.058, 8.714, 6.455], [12.324, 3.352, 6.433], [9.954, 4.692, 6.456], [10.428, 7.374, 6.459], [9.461, 9.426, 8.675], [13.748, 4.025, 8.695], [11.394, 5.321, 8.675], [11.847, 8.041, 8.695], [10.428, 7.374, 10.722], [4.265, 2.011, 10.901], [12.325, 3.352, 11.042], [2.369, 6.032, 10.909], [11.104, 5.942, 11.802], [13.757, 2.918, 12.215], [8.165, 7.411, 12.215], [11.74, 1.973, 12.213], [9.75, 8.804, 11.802], [10.888, 3.784, 12.213]], "held_atoms": [0, 1, 2, 3, 4, 5, 6, 7, 8, 9, 10, 11, 12, 13, 14, 15, 16, 17, 18, 19, 20, 21, 22, 23], "kicked_atoms": [34], "direction_of_the_kick": [0, 0, 1], "moves_of_over_0.2_Å_by_the_end_of_the_trial_at_10.13_eV": {"Mo 32": [0.02, 0.01, 0.24], "Mo 34": [0.01, 0.01, 4.67], "H 36": [0.57, -1.21, -0.09], "H 37": [0.44, -0.14, 0.26], "H 38": [0.56, 0.13, -0.01], "H 39": [-0.24, -0.53, 0.19], "H 40": [-0.62, 1.32, -0.34], "H 41": [-0.49, 0.12, 0.23], "H 55": [0.08, 0.19, -0.08], "H 56": [0.22, 0.5, 0.21], "H 57": [-0.2, -0.13, 0.14], "H 59": [-0.58, -0.4, -0.02], "Mo 70": [0.18, 0.08, 0.09], "H 73": [0.36, 0.18, 0.11]}}, "run_times": ["r²SCAN relaxation in VASP (78 atoms): 882 s on 32 vCPUs (AMD EPYC).", "single point in VASP (r²SCAN), 7 runs (77 to 78 atoms): 257 to 962 s each on 32 vCPUs (AMD EPYC, Intel Xeon).", "single points of a free atom or molecule in VASP, in several spin states (r²SCAN) (1 atoms): 260 s on 16 vCPUs (AMD EPYC).", "a leg of a r²SCAN trajectory in VASP, 18 runs (78 atoms): 1,344 to 5,483 s each on 32 vCPUs (AMD EPYC, Intel Xeon).", "single points in VASP (r²SCAN, r²SCAN+rVV10, PBEsol, RPBE), 2 runs (77 to 78 atoms): 330 to 555 s each on 32 vCPUs (Intel Xeon).", "single points of a free atom or molecule in VASP, in several spin states (r²SCAN, r²SCAN+rVV10, PBEsol, RPBE) (1 atoms): 277 s on 16 vCPUs (AMD EPYC).", "r²SCAN single point in VASP, with Bader's charges by critic2 (78 atoms): 166 s on 32 vCPUs (AMD EPYC)."]}